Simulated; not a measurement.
{"title": "On α-AlF₃(01-12) with one added AlF₃ unit, one Al atom takes 3 tfac in exchange for the surface's halide", "sort": "ligand exchange", "process": "A model of a step in thermal atomic layer etching. Materials and reagents are varied systematically, so this pair needn't be a known or workable etch.", "surface": "α-AlF₃(01-12) with one added AlF₃ unit. The reacting atom is the added Al. It starts with 5 F as neighbours, of which 1 F is terminal.", "notation": "Each energy is that of its equation's right side less the left, so it's negative where energy is released. What isn't in square brackets is a gas. tfac is trifluoroacetylacetonate.", "series": [{"series": "On fluorides and fluorinated surfaces, a metal atom takes 3 tfac in exchange for the surface's halide", "what_changes": "the surface", "here": "α-AlF₃(01-12) with one added AlF₃ unit"}, {"series": "On surfaces of AlF₃, a metal atom takes 3 tfac in exchange for the surface's halide", "what_changes": "the face or the site", "here": "α-AlF₃(01-12) with one added AlF₃ unit"}, {"series": "On α-AlF₃(01-12) with one added AlF₃ unit, one Al atom takes 3 of an anionic ligand in exchange for the surface's halide", "what_changes": "the ligand", "here": "tfac"}, {"series": "On α-AlF₃(01-12) with one added AlF₃ unit, one Al atom takes one tfac after another", "what_changes": "their number", "here": 3}, {"series": "On fluorides and fluorinated surfaces, a metal atom takes as many tfac as its valence", "what_changes": "the surface", "here": "α-AlF₃(01-12) with one added AlF₃ unit"}], "method": {"slab": "The slab was cut from the crystal, at r²SCAN+rVV10's lattice, as a stoichiometric and nonpolar one whose ending the learned potential PET-MAD chose. Both its sides were relaxed in r²SCAN+rVV10 before its lowest atoms were held. One formula unit was then put on top, in the lowest place that the potential found, as a model of a rough surface. For this record DFT relaxed all but the 56 held atoms of the slab's 196 (Al₄₉F₁₄₇), in a periodic cell of 13.87 by 13.87 Å at 88° (1.92 nm²) that is 32.5 Å high.", "dft": "Plane-wave PAW DFT in our DFT code, with a cutoff of 570 eV (around which the plane waves fade out), the Γ point alone, Gaussian smearing of 0.02 eV and a dipole correction. Each gas is one molecule in a box, at the same cutoff. Structures were converged on r²SCAN+rVV10's own forces, to 0.03 eV/Å unless a doubt says otherwise, by our optimiser, in which a learned potential only chooses the next point. Each energy is then a single point with a search for lower electronic states, magnetic ones included. The values in HSE06-D3(BJ), rev-vdW-DF2, RPBE and ωB97M-V are such single points on r²SCAN+rVV10's structures, and not those methods' own minima or saddles. RPBE has no dispersion term, so can put a state that dispersion binds, as it does a large adsorbed molecule, far too high.", "search": "Each changed surface was searched with the potential PET-MAD-S 1.6, learned from r²SCAN without spin, with D3(BJ) added, in 432 to 480 relaxations from random starts, short hot dynamics, ligands placed anew and hops of anions. Only forms in which every ligand is whole and bonded to the reacting atom, and no other metal atom has moved by over 1.6 Å, were counted. Those counts include a deeper search, from new starts and with more moves of anions, for the surface with 2 tfac on its Al atom and 2 F fewer, the surface with 3 tfac on its Al atom and 3 F fewer and the surface without its Al atom and 3 F. The vacancy was also searched without the limit on moves, which gained 0.1 eV at most. Molecules' shapes and spins were searched with the learned potential OrbMol-v2. DFT relaxed the lowest one or few of each, and its own lowest is given. A lower form may exist.", "crystal": "The bulk crystal is AlF₃ in the space group R-3c, relaxed in r²SCAN+rVV10, with a 5×5×5 mesh of k-points."}, "known_errors": ["This sort missed our check against the temperatures at which chlorosilanes and TiCl₄ begin to etch fluoride powders, which tests only an order. Over 17 cases, the energy of an atom's whole removal from one flat face in r²SCAN+rVV10 put 28 of 38 like pairs (74%) in the measured order, where the mark was 75% and chance gives 50%. Those cases rest on seven slabs, and no other ligand or sort of surface was tested.", "A search with twice the effort and another seed led DFT to a form of one of the changed surfaces over 0.1 eV lower in 11 of 46 repeated cases (by up to 1.33 eV). Those repeats were made without any deeper search. On halides, slabs with 1.5 to 2.1 times the atoms changed 12 cases' energies by 0.076 eV on average (2.1% of their mean size), and by at most 0.22. VASP, on the same structures and where it found the same total moments, changed 26 cases' energies by 0.035 eV on average (1.3% of their mean size), and by at most 0.18. A finer k-mesh changed 24 cases' energies by 0.007 eV on average (0.2% of their mean size), and by at most 0.08.", "With two or more ligands on the atom, one search alone can miss a far lower form. ", "Molecules and crystals passed our check of the changes between like cases, against measured or tabulated enthalpies, which include the vibrations that these energies lack. r²SCAN+rVV10's mean errors, with their shares of the enthalpies' mean size, were 0.17 eV (5%) for 19 sublimations of halides, 0.10 eV (9%) for 13 gaseous dimers and adducts, 0.31 eV (33%) for 9 gas reactions that each exchange two to four F for Cl (half of it from InF₃ alone) and 0.33 eV (35%) for 4 reactions that form gaseous acetylacetonates. In the first two groups its values mostly lie above the enthalpies. On r²SCAN+rVV10's structures the four shares were 4, 8, 50 and 52% in HSE06-D3(BJ); 11, 10, 39 and 46% in rev-vdW-DF2; 43, 42, 41 and 53% in RPBE; 4, 5, 35 and 24% in ωB97M-V.", "Energies are electronic ones, extrapolated to no smearing, with no zero-point, thermal or entropy terms and no spin–orbit coupling. They hold for this slab and coverage, and the slab's size wasn't varied for this case.", "These are differences between minima. No barrier was calculated, nor any decomposition of the ligands, and each gas is the one written molecule, though some would condense or form larger ones."], "values": [{"quantity": "energy to take up the last ligand from its acid", "definition": "[the surface with 2 tfac on its Al atom and 2 F fewer] + Htfac → [the surface with 3 tfac on its Al atom and 3 F fewer] + HF", "eV": {"r²SCAN+rVV10": -0.18, "HSE06-D3(BJ)": -0.08, "rev-vdW-DF2": 0.0, "RPBE": 1.02, "ωB97M-V": -0.27}, "agreement": "The 4 methods with dispersion span 0.27 eV, or 150% of r²SCAN+rVV10's value. RPBE, without dispersion, has the opposite sign to r²SCAN+rVV10."}, {"quantity": "energy for the atom to leave with its ligands", "definition": "[the surface with 3 tfac on its Al atom and 3 F fewer] → [the surface without its Al atom and 3 F] + Al(tfac)₃", "eV": {"r²SCAN+rVV10": 3.97, "HSE06-D3(BJ)": 3.24, "rev-vdW-DF2": 2.99, "RPBE": -0.25, "ωB97M-V": 3.81}, "agreement": "The 4 methods with dispersion agree on the sign, and span 0.98 eV, or 25% of r²SCAN+rVV10's value. RPBE, without dispersion, has the opposite sign to r²SCAN+rVV10."}, {"quantity": "energy for the atom to leave as its plain halide", "definition": "[the starting surface] → [the surface without its Al atom and 3 F] + AlF₃", "eV": {"r²SCAN+rVV10": 3.51, "HSE06-D3(BJ)": 3.19, "rev-vdW-DF2": 2.85, "RPBE": 1.82, "ωB97M-V": 3.32}, "agreement": "The 4 methods with dispersion agree on the sign, and span 0.66 eV, or 19% of r²SCAN+rVV10's value. RPBE, without dispersion, has the same sign as r²SCAN+rVV10."}, {"quantity": "energy of the whole removal from this site", "definition": "[the starting surface] + 3 Htfac → [the surface without its Al atom and 3 F] + Al(tfac)₃ + 3 HF", "eV": {"r²SCAN+rVV10": 2.15, "HSE06-D3(BJ)": 1.89, "rev-vdW-DF2": 1.83, "RPBE": 1.57, "ωB97M-V": 1.82}, "agreement": "The 4 methods with dispersion agree on the sign, and span 0.33 eV, or 15% of r²SCAN+rVV10's value. RPBE, without dispersion, has the same sign as r²SCAN+rVV10."}, {"quantity": "energy of the whole removal from the bulk crystal", "definition": "[one Al atom's share of the bulk crystal] + 3 Htfac → Al(tfac)₃ + 3 HF", "eV": {"r²SCAN+rVV10": 2.07, "HSE06-D3(BJ)": 1.84, "rev-vdW-DF2": 1.81, "RPBE": 1.56, "ωB97M-V": 1.76}, "agreement": "The 4 methods with dispersion agree on the sign, and span 0.31 eV, or 15% of r²SCAN+rVV10's value. RPBE, without dispersion, has the same sign as r²SCAN+rVV10."}], "notes": ["In the search for the surface with 3 tfac on its Al atom and 3 F fewer, the learned potential met a form 0.91 eV below its own lowest, in which a ligand was no longer bonded to the reacting atom, and which DFT didn't calculate. That form was passed over, so the state may be metastable."], "states": {"about": "All of these are r²SCAN+rVV10's, unless a key names another method. An atom's number is its place in the cell, and a bonded neighbour is any atom within about 1.3 times the sum of the covalent radii. A slab's gap and edges are those of the whole thin slab at its k-points, surface states and underside included, so they aren't the material's own. Where a molecule has no bound empty level, its LUMO is a state of its box. The dipole is the whole cell's, and is positive where its positive end is on top. Numbers differ from state to state. Positions are those of the reacting atom, its ligands and their bonded neighbours, or of the atoms around a vacancy, with the vacuum along +z.", "each": [{"state": "the starting surface", "formula": "Al₄₉F₁₄₇", "bonded_neighbours_Å": {"Al193": "F195 1.63, F181 1.83, F196 1.84, F194 1.84, F183 1.85"}, "bonds_that_tie_it_to_the_surface_Å": {"Al193": [1.83, 1.84, 1.84, 1.85]}, "bader_charges_e": {"Al193": 2.64}, "gap_eV": {"r²SCAN+rVV10": 6.67, "HSE06-D3(BJ)": 8.11}, "band_edges_from_the_vacuum_eV": {"r²SCAN+rVV10": {"highest_filled": -9.94, "lowest_empty": -3.27}, "HSE06-D3(BJ)": {"highest_filled": -11.13, "lowest_empty": -3.02}}, "dipole_e_Å": 0.18, "positions_Å": "F181 3.50 0.83 16.38; F183 1.04 3.36 16.57; Al193 2.30 2.06 16.99; F194 1.07 0.82 16.41; F195 2.34 2.02 18.61; F196 3.59 3.25 16.41"}, {"state": "the surface with 2 tfac on its Al atom and 2 F fewer", "formula": "Al₄₉C₁₀H₈O₄F₁₅₁", "other_starts_relaxed_by_dft_lie_higher_by_eV": [0.0, 0.39, 0.39], "bonded_neighbours_Å": {"Al192": "F193 1.74, F181 1.81, O204 1.78, O209 1.81, O218 1.85"}, "bonds_that_tie_it_to_the_surface_Å": {"Al192": [1.74, 1.81]}, "ligands'_bonds_to_metal_atoms_Å": ["tfac: O195–Al45 1.84, F200–Al44 2.05, O204–Al192 1.78", "tfac: O209–Al192 1.81, F214–Al42 2.18, O218–Al192 1.85"], "rise_from_its_starting_place_Å": 0.57, "bader_charges_e": {"Al192": 2.62, "O195": -1.33, "O204": -1.36, "O209": -1.34, "O218": -1.32, "sum over the ligands": -1.68}, "gap_eV": {"r²SCAN+rVV10": 3.49, "HSE06-D3(BJ)": 4.35}, "dipole_e_Å": 2.53}, {"state": "the surface with 3 tfac on its Al atom and 3 F fewer", "formula": "Al₄₉C₁₅H₁₂O₆F₁₅₃", "other_starts_relaxed_by_dft_lie_higher_by_eV": [0.03, 0.32, 0.32, 0.42, 0.61], "bonded_neighbours_Å": {"Al192": "F181 1.82, F193 1.84, O222 1.85, O208 1.85, O231 1.87, O203 1.89"}, "bonds_that_tie_it_to_the_surface_Å": {"Al192": [1.82, 1.84]}, "ligands'_bonds_to_metal_atoms_Å": ["tfac: O194–Al45 1.82, F199–Al44 2.05, O203–Al192 1.89", "tfac: O208–Al192 1.85, O217–Al34 1.87", "tfac: O222–Al192 1.85, F226–Al42 2.10, O231–Al192 1.87"], "rise_from_its_starting_place_Å": 0.69, "bader_charges_e": {"Al192": 2.64, "O194": -1.35, "O203": -1.3, "O208": -1.33, "O217": -1.33, "O222": -1.31, "O231": -1.33, "sum over the ligands": -2.57}, "gap_eV": {"r²SCAN+rVV10": 3.0, "HSE06-D3(BJ)": 3.85}, "band_edges_from_the_vacuum_eV": {"r²SCAN+rVV10": {"highest_filled": -6.52, "lowest_empty": -3.51}, "HSE06-D3(BJ)": {"highest_filled": -6.99, "lowest_empty": -3.14}}, "dipole_e_Å": 2.34, "positions_Å": "Al34 4.05 3.83 14.79; Al42 3.72 -3.06 14.61; Al44 0.66 7.35 14.57; Al45 0.57 3.86 14.82; F181 3.44 0.87 16.32; Al192 2.32 0.42 17.68; F193 1.07 0.11 16.37; O194 0.33 4.39 16.54; C195 0.76 4.91 17.62; C196 0.58 6.43 17.69; F197 1.23 7.01 18.68; F198 -0.68 6.80 17.72; F199 1.15 6.99 16.52; C200 1.23 4.30 18.74; C201 1.45 2.90 18.89; C202 1.45 2.38 20.29; O203 1.59 2.15 17.89; H204 1.39 4.91 19.62; H205 1.88 1.39 20.38; H206 0.41 2.34 20.62; H207 1.97 3.07 20.95; O208 3.68 0.93 18.84; C209 4.53 1.77 19.26; C210 5.15 1.26 20.58; F211 4.19 1.14 21.53; F212 5.68 0.05 20.39; F213 6.10 2.05 21.09; C214 4.91 3.03 18.86; C215 4.67 3.84 17.70; C216 4.88 5.30 17.86; O217 4.32 3.37 16.58; H218 5.52 3.54 19.59; H219 3.94 5.83 17.66; H220 5.59 5.66 17.12; H221 5.23 5.56 18.86; O222 3.16 -1.23 17.58; C223 2.86 -2.30 18.17; C224 3.94 -3.36 17.99; F225 3.61 -4.55 18.45; F226 4.21 -3.51 16.60; F227 5.08 -2.98 18.53; C228 1.75 -2.55 18.94; C229 0.83 -1.50 19.18; C230 -0.50 -1.79 19.76; O231 1.08 -0.29 18.88; H232 1.54 -3.54 19.30; H233 -0.52 -2.73 20.31; H234 -1.20 -1.86 18.92; H235 -0.83 -0.96 20.39"}, {"state": "Htfac", "formula": "C₅H₅O₂F₃", "bonded_neighbours_Å": {"H1": "O11 1.02"}, "bader_charges_e": {"H1": 0.65, "O11": -1.19}}, {"state": "HF", "formula": "HF", "bonded_neighbours_Å": {"H1": "F2 0.92"}, "bader_charges_e": {"H1": 0.72, "F2": -0.72}}, {"state": "the surface without its Al atom and 3 F", "formula": "Al₄₈F₁₄₄", "bonded_neighbours_Å": {"F180": "Al35 1.66", "F192": "Al45 1.66", "Al45": "F192 1.66, F173 1.84, F169 1.84, F182 1.85, F174 1.86, F168 1.90", "Al34": "F150 1.73, F173 1.76, F149 1.76, F148 1.76, F152 1.76", "Al47": "F146 1.73, F65 1.75, F169 1.76, F145 1.76, F175 1.76", "F182": "Al16 1.76, Al45 1.85", "Al16": "F101 1.73, F102 1.75, F100 1.76, F182 1.76, F103 1.76"}, "gap_eV": {"r²SCAN+rVV10": 6.76, "HSE06-D3(BJ)": 8.2}, "dipole_e_Å": 0.0, "positions_Å": "Al16 -2.95 3.88 14.53; Al34 3.98 3.88 14.53; Al45 0.55 3.86 14.92; Al47 0.38 0.41 14.53; F180 3.59 0.81 16.50; F182 -1.21 4.09 14.41; F192 0.24 4.27 16.49"}, {"state": "Al(tfac)₃", "formula": "AlC₁₅H₁₂O₆F₉", "bonded_neighbours_Å": {"Al1": "O39 1.87, O30 1.88, O25 1.88, O11 1.88, O2 1.89, O16 1.89"}, "bader_charges_e": {"Al1": 2.62, "O2": -1.3, "O11": -1.32, "O16": -1.3, "O25": -1.32, "O30": -1.3, "O39": -1.32}, "homo_lumo_gap_eV": {"r²SCAN+rVV10": 3.42, "HSE06-D3(BJ)": 4.26}, "positions_Å": "Al1 10.67 9.96 10.31; O2 10.86 8.71 8.91; C3 9.91 8.19 8.26; C4 10.38 7.45 7.01; F5 9.38 6.88 6.32; F6 11.01 8.30 6.18; F7 11.25 6.48 7.33; C8 8.56 8.24 8.55; C9 8.09 8.89 9.71; C10 6.64 8.87 10.06; O11 8.85 9.52 10.51; H12 7.85 7.74 7.90; H13 6.06 8.24 9.39; H14 6.26 9.89 10.02; H15 6.53 8.52 11.09; O16 10.17 11.26 9.03; C17 10.93 11.75 8.16; C18 10.18 12.52 7.07; F19 10.99 13.06 6.15; F20 9.32 11.70 6.44; F21 9.46 13.52 7.62; C22 12.31 11.66 8.10; C23 13.03 11.00 9.11; C24 14.53 10.98 9.08; O25 12.48 10.40 10.09; H26 12.84 12.13 7.29; H27 14.86 9.94 8.95; H28 14.94 11.59 8.29; H29 14.91 11.31 10.05; O30 11.16 8.64 11.55; C31 11.15 8.74 12.81; C32 11.51 7.43 13.52; F33 11.51 7.55 14.86; F34 12.72 7.01 13.14; F35 10.62 6.48 13.20; C36 10.87 9.87 13.56; C37 10.55 11.09 12.93; C38 10.29 12.31 13.75; O39 10.48 11.23 11.67; H40 10.90 9.82 14.63; H41 10.31 12.11 14.82; H42 9.32 12.73 13.47; H43 11.04 13.07 13.51"}, {"state": "AlF₃", "formula": "AlF₃", "bonded_neighbours_Å": {"Al1": "F4 1.63, F3 1.63, F2 1.63"}, "bader_charges_e": {"Al1": 2.6, "F4": -0.87}}]}, "run_times": ["r²SCAN+rVV10 relaxation in our DFT code, with the learned potential PET-MAD choosing the steps, 13 runs (192 to 235 atoms): 95 to 885 s each on 16 vCPUs (AMD EPYC, Intel Xeon).", "r²SCAN+rVV10 single point in our DFT code, with a search for lower electronic states, 13 runs (192 to 235 atoms): 101 to 732 s each on 16 vCPUs (AMD EPYC, AMD EPYC 9755, Intel Xeon, Intel Xeon 6975P-C).", "search for low forms with the learned potential PET-MAD and D3(BJ), 9 runs (192 to 235 atoms): 4,066 to 8,184 s each on 16 vCPUs (AMD EPYC, Intel Xeon).", "search for low forms with the learned potential PET-MAD and D3(BJ) (196 atoms): 4,768 s on 32 vCPUs (AMD EPYC).", "rev-vdW-DF2 single point in our DFT code, with a search for lower electronic states, 5 runs (192 to 235 atoms): 75 to 194 s each on 16 vCPUs (AMD EPYC, Intel Xeon).", "RPBE single point in our DFT code, with a search for lower electronic states, 5 runs (192 to 235 atoms): 63 to 293 s each on 16 vCPUs (AMD EPYC, AMD EPYC 9755, Intel Xeon).", "HSE06-D3(BJ) single point in our DFT code, with a search for lower electronic states (196 atoms): 17 s on one H200.", "ωB97M-V single point in our DFT code, with a search for lower electronic states (196 atoms): 52 s on one H200.", "HSE06-D3(BJ) single point in our DFT code, with a search for lower electronic states, 2 runs (222 to 235 atoms): 23 to 33 s each on one H100.", "ωB97M-V single point in our DFT code, with a search for lower electronic states, 2 runs (222 to 235 atoms): 71 to 79 s each on one H100.", "search for a molecule's low forms with the learned potential OrbMol-v2, 4 runs (2 to 43 atoms): 16 to 428 s each on 8 vCPUs (AMD EPYC).", "r²SCAN+rVV10 relaxation of a molecule in our DFT code, with the learned potential OrbMol-v2 choosing the steps, 4 runs (2 to 43 atoms): 12 to 123 s each on 16 vCPUs (AMD EPYC).", "r²SCAN+rVV10 single point of a molecule in our DFT code, with a search for lower electronic states, 2 runs (15 to 43 atoms): 43 to 134 s each on 16 vCPUs (AMD EPYC, Intel Xeon).", "rev-vdW-DF2 single point of a molecule in our DFT code, with a search for lower electronic states, 2 runs (15 to 43 atoms): 20 to 50 s each on 16 vCPUs (AMD EPYC).", "RPBE single point of a molecule in our DFT code, with a search for lower electronic states, 2 runs (15 to 43 atoms): 10 to 30 s each on 16 vCPUs (AMD EPYC).", "HSE06-D3(BJ) single point of a molecule in our DFT code, with a search for lower electronic states (15 atoms): 19 s on one H200.", "ωB97M-V single point of a molecule in our DFT code, with a search for lower electronic states (15 atoms): 22 s on one H200.", "r²SCAN+rVV10 single point of a molecule in our DFT code, with a search for lower electronic states, 2 runs (2 to 4 atoms): 29 to 32 s each on 8 vCPUs (AMD EPYC).", "rev-vdW-DF2 single point of a molecule in our DFT code, with a search for lower electronic states, 2 runs (2 to 4 atoms): 18 s each on 8 vCPUs (AMD EPYC).", "RPBE single point of a molecule in our DFT code, with a search for lower electronic states, 2 runs (2 to 4 atoms): 9 to 10 s each on 8 vCPUs (AMD EPYC).", "HSE06-D3(BJ) single point of a molecule in our DFT code, with a search for lower electronic states, 2 runs (2 to 4 atoms): 19 to 20 s each on 8 vCPUs (AMD EPYC).", "ωB97M-V single point of a molecule in our DFT code, with a search for lower electronic states, 2 runs (2 to 4 atoms): 63 to 66 s each on 8 vCPUs (AMD EPYC).", "HSE06-D3(BJ) single point in our DFT code, with a search for lower electronic states, 2 runs (192 atoms): 418 to 428 s each on 16 vCPUs (AMD EPYC).", "ωB97M-V single point in our DFT code, with a search for lower electronic states, 2 runs (192 atoms): 1,727 to 2,219 s each on 16 vCPUs (AMD EPYC).", "HSE06-D3(BJ) single point of a molecule in our DFT code, with a search for lower electronic states (43 atoms): 367 s on 16 vCPUs (Intel Xeon).", "a run of our DFT code that needed more memory (43 atoms): 228 s on 16 vCPUs (AMD EPYC 9755).", "ωB97M-V single point of a molecule in our DFT code, with a search for lower electronic states (43 atoms): 565 s on 32 vCPUs (AMD EPYC 9755).", "r²SCAN+rVV10 single point of the bulk crystal in our DFT code, with a search for lower electronic states (8 atoms): 4 s on 16 vCPUs (AMD EPYC).", "rev-vdW-DF2 single point of the bulk crystal in our DFT code, with a search for lower electronic states (8 atoms): 4 s on 16 vCPUs (AMD EPYC).", "RPBE single point of the bulk crystal in our DFT code, with a search for lower electronic states (8 atoms): 3 s on 16 vCPUs (AMD EPYC).", "HSE06-D3(BJ) single point of the bulk crystal in our DFT code, with a search for lower electronic states (8 atoms): 42 s on 16 vCPUs (AMD EPYC).", "ωB97M-V single point of the bulk crystal in our DFT code, with a search for lower electronic states (8 atoms): 23 s on one H200."]}